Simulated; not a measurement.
{"formula": "AcFe2RhO6(O2)", "space_group": "P2/m", "property": "a calculation that gave no result", "of": {"calculation": "an absorption spectrum", "settings": {"gap": "HSE06", "wavelength": 589, "thickness": 500}}, "method": {"name": "an absorption spectrum, for the crystal as relaxed in r²SCAN+U (U = 2.5 eV on Fe)", "program": "dft"}, "notes": ["The remaining notes are on the crystal's structure and ground state.", "The magnetic orders were compared without spin–orbit coupling, which is strong on Rh, and can change which is lowest.", "r²SCAN+U can choose the wrong magnetic order, or give one to a crystal that really has none."], "caution": "The crystal's structure or ground state is in some doubt; see the notes after the results.", "structure": {"cell": {"a": 4.553, "b": 7.01, "c": 5.168, "beta": 104.2}, "sites": [["Fe", "2i", 0, 0.2903, 0], ["Rh", "1g", 0.5, 0, 0.5], ["Ac", "1h", 0.5, 0.5, 0.5], ["O", "2m", 0.1166, 0, 0.6095], ["O", "2n", 0.108, 0.5, 0.7938], ["O", "4o", 0.3444, 0.1996, 0.237]], "relaxed_in": "r²SCAN+U (U = 2.5 eV on Fe)", "starting_structure": "a calculated one from the Alexandria database"}, "ground_state": {"method": "r²SCAN+U", "program": "dft", "energy_above_hull_meV_per_atom": 185, "magnetic_order": "antiferromagnetic"}, "notes_on_the_results": {"notes": ["It was stopped before it finished.", "The remaining notes are on the crystal's structure and ground state.", "The crystal's relaxation began in space group P-1 with 12 atoms in the primitive cell, and ended within 0.03 Å of the higher symmetry of space group P2/m.", "The crystal has moments on Rh, which has no U, and in our tests on such compounds so narrow a gap in r²SCAN+U was typically a seventh of HSE06's."]}, "run_times": {"this_calculation": ["HSE06 single point with band energies (24 atoms, 16 k-points, bands at 5 k-points, spin-polarised): 38 s on 32 vCPUs (AMD EPYC).", "r²SCAN+U single point with independent-particle optics, unfinished (24 atoms, 288 k-points, 124 empty bands, spin-polarised): 5.0 h on 16 vCPUs (Intel Xeon).", "Together these used 80 vCPU-hours."]}}